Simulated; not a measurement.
{"formula": "CaWO4", "space_group": "I4_1/amd", "property": "relaxed structure and formation energy", "method": {"name": "r²SCAN", "program": "dft", "known_error": "On oxides and halides in our tests, it missed measured formation enthalpies by 0.07 eV per atom and volumes by 1% on average. Its competing phases and elements may have used any of our builds. Put on one zero, their energies agreed within 0.13 meV per atom in nine of ten, but about one magnetic run in fifty ended in another state."}, "notes": ["A learned potential took the relaxation's first steps, and DFT finished it. No distortion of lower symmetry was looked for, except any that an order of spins or orbitals brings, so the crystal may be unstable against one.", "The values with spin–orbit coupling rest on a further run, with no atom moved. All the others leave it out.", "The hull is built from a list of measured and predicted phases of these elements, in the same method. Most of those were relaxed by a learned potential and then loosely by DFT, which in a few left the potential's cell as it was.", "In our tests the cohesive energies of 22 transition metals missed by 0.4 eV per atom on average, and a compound carries its elements' errors in proportion.", "The formation energy is relative to fcc Ca, bcc W and O₂ molecules.", "In a wide-gap oxide of Ti, V, Nb, Ta, Mo or W, the gap in r²SCAN is typically 0 to 15% below the measured edge of absorption, by our tests."], "values": {"formation_energy_eV_per_atom": -2.821, "energy_above_hull_meV_per_atom": 55, "cohesive_energy_eV_per_atom": 6.39, "band_gap_eV": 4.92, "gap_is_direct": true, "least_direct_gap_eV": 4.92, "density_g_per_cm3": 5.3, "volume_Å3_per_atom": 15.03, "magnetic_order": "none", "formation_energy_with_spin_orbit_eV_per_atom": -2.813, "band_gap_with_spin_orbit_eV": 4.91, "least_direct_gap_with_spin_orbit_eV": 4.91, "dimensions_of_bonding": 3, "is_polar": false, "nearest_neighbours_Å": {"W–O": 1.78, "Ca–O": 2.35}, "neighbours": {"Ca": "8 O (4 at 2.35 and 4 at 2.63 Å) [distorted CaO₈ triangular dodecahedron]", "W": "4 O at 1.78 Å [WO₄ tetrahedron, angles 104 to 112°]", "O": "1 W at 1.78 Å and 2 Ca at 2.35 and 2.63 Å"}, "shortest_distances_of_other_pairs_Å": {"Ca–W": 3.32}, "lowest_mixture_of_other_formulas": [{"formula": "Ca2WO5", "space_group": "P2_1/c", "share_of_atoms": 0.667, "formation_energy_eV_per_atom": -2.954, "structure_is_from": "the Materials Project"}, {"formula": "WO3", "space_group": "Pbcn", "share_of_atoms": 0.333, "formation_energy_eV_per_atom": -2.313, "structure_is_from": "the Materials Project"}], "energy_above_that_mixture_meV_per_atom": -80}, "measured": ["Measured on CaWO4 (scheelite, I41/a): density 6.16 g/cm³.", "Measured on CaWO4 (scheelite, I41/a): density 6.06 g/cm³ (298 K).", "Measured on CaWO4 (scheelite, I41/a): density 6.1 g/cm³ (single crystal).", "Measured on CaWO4 (I41/a): formation enthalpy -1645.2 kJ/mol, or -2.8418 eV/atom (single crystal, 298 K).", "Measured on CaWO4 (I41/a): formation enthalpy -1645.2 kJ/mol (single crystal, 298 K).", "Measured on CaWO4 (tetragonal, I41/a): formation enthalpy -1641 kJ/mol.", "Measured on CaWO4 (I41/a): volume 13.04 Å³/atom (298 K, diffraction).", "Measured on CaWO4 (I41/a): volume 13.03 Å³/atom (diffraction)."], "structure": {"origin_choice": 2, "cell": {"a": 7.367, "c": 6.648}, "sites": [["Ca", "4a", 0, 0.75, 0.125], ["W", "4b", 0, 0.25, 0.375], ["O", "16h", 0, 0.06, 0.2103]], "relaxed_in": "r²SCAN", "before_relaxation": {"source": "a guess, made by putting other elements into a known structure and scaling its cell", "space_group": "I4_1/amd", "origin_choice": 2, "cell": {"a": 7.565, "c": 6.616}, "sites": [["Ca", "4a", 0, 0.75, 0.125], ["W", "4b", 0, 0.25, 0.375], ["O", "16h", 0, 0.08, 0.215]]}}, "notes_on_the_results": {"notes": ["Through its 8 O, Ca shares edges with 4 Ca and 2 W, and corners with 4 W. Through its 4 O, W shares edges with 2 Ca, and corners with 4 Ca.", "The crystal lies 55 meV per atom above another structure of this formula, a measured one (COD 9009627) in space group I4_1/a. That structure has a formation energy of −2.876 eV per atom and 13.0 Å³ per atom, and is listed with 12 atoms in its primitive cell. On its own mesh of k-points, that structure's gap is 4.6 eV in r²SCAN.", "No moments survive from a start with parallel spins.", "The band gap is direct, at Γ."]}, "run_times": {"relaxation_and_ground_state": ["The learned potential PET-MAD, first guess at the structure, which DFT may not use (12 atoms): 9 s on 4 vCPUs (AMD EPYC).", "r²SCAN single point, 3 runs (12 atoms): from 8 s (45 k-points, spin-polarised) to 11 s (6×6×6 k-mesh) on 4 vCPUs (AMD EPYC), summing to 29 s.", "r²SCAN relaxation (12 atoms, 45 k-points, 5 steps): 9 s on 4 vCPUs (AMD EPYC).", "r²SCAN single point with band energies, 2 runs (12 atoms, 45 k-points): 6 s (bands at 3 k-points) and 12 s (bands at 60 k-points) on 4 vCPUs (AMD EPYC).", "r²SCAN+SOC single point with band energies (12 atoms, 32 k-points, bands at 8 k-points): 15 s on 4 vCPUs (AMD EPYC).", "Together these used 5.3 vCPU-minutes."]}}